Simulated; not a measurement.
{"step": "Pt(CH3)2* → Pt(CH3)* + CH3*", "face": "Pt(111)", "about": "Part of a network of reactions for the thermal atomic layer deposition of Pt on itself. The slab was cut from the crystal at rev-vdW-DF2's lattice (a = 3.954 Å), and is 6.8 Å thick, with its lowest 50% of atoms held. In rev-vdW-DF2's tests of this slab with Cl, CO and an adatom, a finer k-mesh than the energies' moved an energy of adsorption by up to 0.02 eV (1.5%), a wider cell (where the site was the same) by 0.03 eV (1.7%), and more held layers by 0.04 eV (2.7%), where the percentages are of those energies' mean size.", "method": "Plane-wave PAW DFT in our DFT code. rev-vdW-DF2 made the structures and vibrations, from starts that learned potentials proposed, and r²SCAN+rVV10, optB88-vdW and RPBE are single points on those structures. optB88-vdW is close kin to rev-vdW-DF2, so their agreement shows little, and RPBE has no dispersion, so it binds large fragments too weakly. A star marks what is adsorbed. Each fragment is alone in its cell on a clean face, where a film that grows is crowded and rough. Energies are electronic, with no zero-point energy unless they say so. The slab is Pt76, with its lowest 38 atoms held, in a cell of 1.29 nm² by 25 Å, with a dipole correction. Its k-mesh is 2×2 shifted for structures and 3×3 shifted for energies, which are extrapolated from a Gaussian smearing of 0.2 eV. Each energy had a search for lower electronic states. rev-vdW-DF2's also tested for a magnet, and the other methods have spin only where it found one. Wavenumbers are with the slab held still, so by the reduced mass the stretch of a bond to one of its atoms is too low, by up to about half where that atom is much the lighter. Reactants and products are each at their lowest found, and apart, from runs that aren't among those timed here. Atoms count as bonded within 1.22 times the sum of their covalent radii plus 0.1 Å, and hollows of different stacking aren't told apart.", "search": "The learned potential PET-MAD began 18 scans and 40 guesses with the bonds half made, and refined the lowest, which it also tried at 24 other places. Another learned potential climbed from 32 copies of the lowest tops. A second search began from a low pose of Pt(CH3)2* that DFT had relaxed, and DFT also tried pulling that apart. DFT tried 2 of the lowest paths, and a lower one may exist. Moves between sites and conformers are taken to be faster than the step. One calculator jumped between all these structures, which is the likely cause of any warning on its trajectory's energy.", "known_errors": ["Against 15 barriers of small molecules on Ru, Rh, Ir and NiAl, derived from measurements (three are those of functionals that match molecular beams, one of them RPBE), the mean absolute error was 0.41 eV (46% of the mean size) in rev-vdW-DF2, 0.50 (55%) in r²SCAN+rVV10, 0.35 (39%) in optB88-vdW and 0.16 (18%) in RPBE. On average rev-vdW-DF2 put the 7 from the gas 0.56 eV (77%) too low, the 5 splittings on the surface 0.29 eV (31%) too low and the 3 recombinations 0.28 eV (22%) too high. In rev-vdW-DF2, 29 differences between them of over 0.2 eV (0.87 on average) were 58% off, and 86% had the right sign. So rev-vdW-DF2 missed our pass mark (0.2 eV and 25%, with differences under 50% off and 85% right in sign). RPBE met it. Trends between faces are barely tested. No measured case had a halogen, a precursor or a large ligand, or was on Mo or a silicide.", "In all 26 whole reactions that were checked against tabulated enthalpies (of metal halides, carbonyls and RuO₄), all four methods put the way from the gaseous precursor to the film too far uphill, by a mean 1.6 to 1.9 eV a molecule (47% to 57% of the mean size). Their spread doesn't show this error, and how it's shared among the steps is unknown.", "A random 162 steps were searched again on PET-MAD alone, about three times as hard and from another seed. In rev-vdW-DF2 its top was over 0.1 eV lower (about 14% of a typical barrier) in 24, and that much higher in 11. Only 10 of the lower ones were converged saddles that lead to the products, and those were at most 0.5 eV lower.", "As a test of the program alone, VASP made r²SCAN+rVV10 single points on the same structures for 1099 steps of smaller fragments without spin. Its barriers differed from our DFT code's by a mean 0.004 eV (0.6% of their mean size), and by at most 0.03."], "outcome": "On the lowest proposed path DFT found no saddle, and its start relaxed straight to the products. The top is no stationary point: DFT relaxed it with its reacting coordinates held where PET-MAD's path was highest, and with springs on any other bond within the adsorbate that was about to part.", "top_above_the_reactants_eV": {"rev-vdW-DF2": 0.41, "r²SCAN+rVV10": 0.34, "optB88-vdW": 0.45, "RPBE": 0.61, "range": "0.27 eV, 60% of their mean size (0.11 eV without RPBE)"}, "reaction_energy_eV": {"rev-vdW-DF2": -0.04, "r²SCAN+rVV10": -0.14, "optB88-vdW": -0.01, "RPBE": 0.06, "range": "0.20 eV, of values near zero (0.13 eV without RPBE)", "signs": "differ, but only by RPBE's"}, "rates": {"about": "By transition-state theory, at kT/h over the highest in free energy of the top and the two sides, with no tunnelling, diffusion or count of equivalent paths. Where two fragments meet, a constant is per site, and is to be multiplied by both coverages. The adsorbate's atoms vibrate harmonically on a rigid slab, with imaginary modes and those under 50 cm⁻¹ raised to that, which understates the entropy of what is loosely bound.", "°C": [200, 300, 400], "forward": {"rev-vdW-DF2_zero_point_change_to_the_top_eV": -0.05, "rev-vdW-DF2_prefactor_over_the_top_at_300_°C_per_s": "1.9e+12", "log10_rate_constant_per_s": {"rev-vdW-DF2": [8.5, 9.1, 9.6], "r²SCAN+rVV10": [9.2, 9.8, 10.2], "optB88-vdW": [8.0, 8.8, 9.3], "RPBE": [6.4, 7.4, 8.1], "range": [2.8, 2.4, 2.1], "range_without_RPBE": [1.2, 1.0, 0.9]}}, "backward": {"rev-vdW-DF2_zero_point_change_to_the_top_eV": -0.04, "rev-vdW-DF2_prefactor_over_the_top_at_300_°C_per_s": "2.3e+12", "log10_rate_constant_per_s": {"rev-vdW-DF2": [7.9, 8.7, 9.3], "r²SCAN+rVV10": [7.7, 8.5, 9.1], "optB88-vdW": [7.8, 8.6, 9.2], "RPBE": [6.9, 7.9, 8.6], "range": [1.0, 0.8, 0.7], "range_without_RPBE": [0.2, 0.2, 0.2]}}}, "in_rev-vdW-DF2": {"apart": {"Pt(CH3)2*": "Pt to 3 Pt", "Pt(CH3)*": "Pt to 3 Pt", "CH3*": "C to 1 Pt"}, "along_the_path": {"top": {"eV_against_the_top_on_the_structures_mesh": 0.0, "parting_Pt1–C6_Å": 2.6, "bonded": "Pt to 4 Pt; C to 1 Pt"}, "after": {"eV_against_the_top_on_the_structures_mesh": -0.26, "parting_Pt1–C6_Å": 3.55, "bonded": "Pt to 3 Pt; C to 1 Pt"}}, "at_the_top": {"bonds_to_the_slab_Å": {"Pt1–Pt(s)": [2.55, 2.56, 2.73, 3.05], "C6–Pt(s)": [2.06]}, "own_bonds_Å": {"Pt1–C2": 2.04, "C2–H3": 1.1, "C2–H4": 1.1, "C2–H5": 1.1, "C6–H7": 1.1, "Pt1–H8": 1.91, "C6–H8": 1.16, "C6–H9": 1.1}, "bader_charge_e": 0.11, "bader_charges_e": {"Pt1": 0.16, "C2": -0.12, "H3": 0.02, "H4": 0.03, "H5": 0.04, "C6": -0.11, "H7": 0.06, "H8": -0.02, "H9": 0.06}, "work_function_eV": {"clean": 5.95, "with_it": 5.26}, "d_band_centre_of_the_bonded_atoms_when_clean_eV": -2.18, "largest_move_of_a_slab_atom_Å": 0.29, "wavenumbers_cm-1": "14 35 43 54 90 116 117 132 136 485 538 682 733 747 794 1159 1243 1260 1362 1390 1406 2317 2920 2959 3009 3048 3050", "structure_Å": "Pt1 0.00 0.00 1.89; C2 0.50 1.12 3.51; H3 0.92 0.44 4.27; H4 -0.44 1.57 3.86; H5 1.22 1.91 3.24; C6 -1.02 -2.35 2.34; H7 -2.05 -2.48 2.68; H8 -0.66 -1.44 2.95; H9 -0.35 -3.16 2.67; Pt(s) -1.04 -2.37 0.28; Pt(s) -1.58 0.43 -0.08; Pt(s) 1.38 -0.86 -0.08; Pt(s) 0.82 1.92 0.13"}}, "run_times": ["a search for a fragment's poses with the learned potential PET-MAD (85 atoms): 702 s on 16 vCPUs (Intel Xeon).", "a search for a step's saddles with the learned potential PET-MAD, 2 runs (85 atoms): 945 to 1,654 s each on 16 vCPUs (AMD EPYC).", "rev-vdW-DF2 search for a saddle and its ends in our DFT code, with the learned potential PET-MAD choosing the steps, 3 runs (85 atoms): 728 to 8,133 s each on 16 vCPUs (AMD EPYC, Intel Xeon).", "rev-vdW-DF2 relaxation of a slab in our DFT code (76 atoms): 85 s on 16 vCPUs (Intel Xeon).", "rev-vdW-DF2 single point on a slab in our DFT code, with a search for lower electronic states, 3 runs (76 to 85 atoms): 26 to 1,339 s each on 16 vCPUs (AMD EPYC).", "r²SCAN+rVV10 single point on a slab in our DFT code, with a search for lower electronic states, 2 runs (76 to 85 atoms): 201 to 397 s each on 16 vCPUs (AMD EPYC).", "optB88-vdW single point on a slab in our DFT code, with a search for lower electronic states, 2 runs (76 to 85 atoms): 106 to 272 s each on 16 vCPUs (AMD EPYC, Intel Xeon).", "RPBE single point on a slab in our DFT code, with a search for lower electronic states, 2 runs (76 to 85 atoms): 88 s each on 16 vCPUs (Intel Xeon).", "searches for saddles and their ends with a learned potential, and not DFT (85 atoms): 14 s on one shared H100.", "rev-vdW-DF2 force constants of an adsorbate by finite differences in our DFT code, 2 runs (85 atoms): 901 to 953 s each on 16 vCPUs (Intel Xeon)."]}